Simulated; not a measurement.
{"formula": "EuCu4Ga", "space_group": "Cmmm", "property": "Bader charges", "method": {"name": "r²SCAN, with Bader's analysis of the density", "program": "our DFT code", "known_error": "In our tests on over 100 crystals, our DFT code's and VASP's mean charges of an element differed by 0.01 e in the median, and by about 0.3 e at most, in perchlorates, where our DFT code's match a calculation with all the electrons."}, "notes": ["A Bader charge is not an oxidation state: in a salt it's usually smaller, and in an alloy it also counts how the atoms share the space.", "Our own script averages the atoms' charges, and gives any maximum of the density on a bond between two like atoms of a non-metal or metalloid to those atoms.", "Electrons between the atoms, as in an electride, count as an atom's unless the density has a maximum there.", "The remaining notes are on the crystal's structure and ground state.", "r²SCAN puts Eu's filled 4f levels too high, which narrows the gap of a compound of divalent Eu or closes it, and its volume can be 5% too small. It also binds trivalent Eu too weakly, by about 0.6 eV for each Eu atom beyond its usual error, in our test against measurement.", "r²SCAN can choose the wrong magnetic order in a metal."], "caution": "The crystal's structure or ground state is in some doubt; see the notes after the results.", "values": {"mean_charges_e": {"Eu": 1.32, "Cu": -0.3, "Ga": -0.14}, "mean_basin_volumes_Å3": {"Eu": 18.6, "Cu": 14.7, "Ga": 16.8}}, "structure": {"cell": {"a": 5.193, "b": 8.893, "c": 4.075}, "sites": [["Eu", "2a", 0, 0, 0], ["Cu", "4f", 0.25, 0.25, 0.5], ["Cu", "4i", 0, 0.3313, 0], ["Ga", "2c", 0.5, 0, 0.5]], "relaxed_in": "r²SCAN", "starting_structure": "a guess, made by putting other elements into another crystal's structure, and relaxing or resizing it with learned potentials"}, "ground_state": {"method": "r²SCAN", "program": "our DFT code", "energy_above_hull_meV_per_atom": 0, "magnetic_order": "antiferromagnetic", "kind_of_order_is_decided_in_this_method": false}, "notes_on_the_results": {"notes": ["The remaining notes are on the crystal's structure and ground state.", "The magnetic order is undecided, since the lowest states are too close to rank with confidence."]}, "run_times": {"this_property": ["Our DFT code, r²SCAN single point with Bader charges (12 atoms, 500 k-points, spin-polarised): 1.8 min on 16 vCPUs (Intel Xeon)."]}}